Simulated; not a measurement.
{"formula": "MgCoF4", "space_group": "I4_1md", "property": "lattice thermal conductivity", "of": {"temperature_K": 600}, "method": {"name": "the phonons' Boltzmann equation with three-phonon, four-phonon and isotope scattering but none by spins, and wave-like tunnelling between branches, on forces from r²SCAN+U", "program": "The DFT code, phono3py 4.13 and FourPhonon 1.3, with our own scripts for the force constants", "known_error": "In our test of r²SCAN near 300 K on 7 crystals with such strongly damped phonons, it was typically a factor of 1.4 from the measured value, and mostly too low. None of those was a metal or a magnet, or held hydrogen."}, "notes": ["The crystal is taken as perfectly ordered, and any mixing of its elements on one kind of site, as in a solid solution, would usually lower the conductivity, and greatly if their masses differ widely.", "The conductivity is a mean over directions, for the perfect lattice as it is at 0 K, whether or not that survives to this temperature.", "The force constants were fitted to the forces in 118 randomly displaced supercells, with Born charges found by perturbation theory with PBEsol+U, on the crystal as relaxed in that, with a U of 3.32 eV on Co.", "The forces are those of the antiferromagnetic state that was calculated, at 0 K. Heat that the spins carry is left out, and so is their scattering of phonons. That scattering would lower the lattice's part, above all where the spins are disordered. In our test at 300 K, MnF₂, MnO and MnTe, and NiO and Fe₂O₃ with a U, came out at 0.7 to 1.4 times their measured conductivities, but Cr₂O₃ at 3.4 times.", "The strongest bonds set the cubic forces' share, which says little of a loosely held atom.", "The carriers' medians are weighted by the heat that each mode carries, and that of the free path needn't be the product of the other two. These medians follow whichever modes still carry the heat, so more scattering can raise them.", "Branches are counted from the lowest at each wavevector.", "The phonons' mesh has 686 wavevectors, and a listed mode's share of the heat is that of all its equivalent wavevectors together. The modes nearest Γ also stand for the longer waves that the mesh misses, so their shares, and those of the lowest frequencies, depend on the mesh. The four-phonon rates are sampled at random, so the lifetime and share of a mode that is scattered mostly that way can be far off.", "Tunnelling between branches is in the conductivity, and is left out of the shares of the heat and of the medians.", "An element's sites are numbered in the order in which the structure lists them.", "The heat capacity and the diffusivity too are the vibrations' alone.", "Wavevectors q are in the reciprocal axes of the conventional cell.", "The remaining notes are on the crystal's structure and ground state.", "In our tests on five chlorides and bromides, the gap in r²SCAN with a U was up to 1.5 eV too narrow. We have tested no fluoride, whose gap may be several eV too narrow.", "r²SCAN+U can choose the wrong magnetic order, or give one to a crystal that really has none."], "caution": "Some of these results are doubtful; see the notes after them.", "structure": {"cell": {"a": 6.591, "c": 6.232}, "sites": [["Mg", "4a", 0, 0, 0], ["Co", "4a", 0, 0, 0.4971], ["F", "8b", 0, 0.1953, 0.7554], ["F", "8b", 0, 0.1979, 0.2411]], "relaxed_in": "r²SCAN+U (U = 2.3 eV on Co)", "starting_structure": "a calculated one from the Alexandria database"}, "values": {"conductivity_W_per_m_K": 4.9, "conductivity_by_axis_W_per_m_K": {"a": 4.4, "b": 4.4, "c": 6.1}, "isotopically_pure_conductivity_W_per_m_K": 4.9, "conductivity_in_100_nm_grains_W_per_m_K": 4.3, "conductivity_by_axis_within_one_100_nm_grain_W_per_m_K": {"a": 3.8, "b": 3.8, "c": 5.2}, "frequency_below_which_heat_is_carried_in_100_nm_grains_cm-1": {"50%": 104, "90%": 275}, "percent_of_heat_by_the_lowest_three_branches_in_100_nm_grains": 58, "lattice_thermal_diffusivity_mm2_per_s": 1.4, "isochoric_heat_capacity_MJ_per_m3_K": 3.49, "heat_carriers": {"median_free_path_nm": 9.2, "median_speed_km_per_s": 3.2, "median_lifetime_ps": 2.5, "percent_of_heat_capacity_that_carries_half_the_heat": 2.0}, "frequency_below_which_heat_is_carried_cm-1": {"50%": 93, "90%": 257}, "percent_of_heat_by_frequency_cm-1": {"0 to 50": 15, "50 to 100": 37, "100 to 150": 23, "150 to 200": 9, "200 to 250": 4, "250 to 300": 4, "300 to 350": 3, "over 350": 4}, "percent_of_heat_by_branch": {"1": 27, "2": 22, "3": 14, "4": 6, "5": 2, "6": 5, "7 to 36": 23}, "modes_that_carry_the_most_heat": [{"branch": 3, "at": "q = (1/7, 0, 1/7)", "equivalent_wavevectors": 8, "frequency_cm-1": 72, "speed_km_per_s": 6.6, "lifetime_ps": 5.0, "percent_of_heat": 3.1}, {"branch": 3, "at": "q = (0, 0, 1/7)", "equivalent_wavevectors": 2, "frequency_cm-1": 55, "speed_km_per_s": 7.1, "lifetime_ps": 13, "percent_of_heat": 2.8}, {"branch": 2, "at": "q = (1/7, 0, 0)", "equivalent_wavevectors": 4, "frequency_cm-1": 25, "speed_km_per_s": 3.4, "lifetime_ps": 25, "percent_of_heat": 2.3}, {"branch": 1, "at": "q = (1/7, 0, 1/7)", "equivalent_wavevectors": 8, "frequency_cm-1": 30, "speed_km_per_s": 3.2, "lifetime_ps": 16, "percent_of_heat": 2.3}, {"branch": 3, "at": "q = (1/7, 0, 0)", "equivalent_wavevectors": 4, "frequency_cm-1": 53, "speed_km_per_s": 7.1, "lifetime_ps": 5.2, "percent_of_heat": 2.0}, {"branch": 2, "at": "q = (1/7, 0, 1/7)", "equivalent_wavevectors": 8, "frequency_cm-1": 42, "speed_km_per_s": 3.9, "lifetime_ps": 9.4, "percent_of_heat": 2.0}, {"branch": 1, "at": "q = (1/7, 0, 0)", "equivalent_wavevectors": 4, "frequency_cm-1": 14, "speed_km_per_s": 1.9, "lifetime_ps": 52, "percent_of_heat": 1.5}, {"branch": 3, "at": "q = (1/7, 1/7, 1/7)", "equivalent_wavevectors": 8, "frequency_cm-1": 81, "speed_km_per_s": 6.2, "lifetime_ps": 3.2, "percent_of_heat": 1.5}], "heat_capacity_weighted_anharmonic_linewidth_percent_of_frequency": 4.2, "cubic_forces_at_classical_thermal_displacements_percent_of_harmonic": 29, "four_phonon_percent_of_heat_carrying_phonons_scattering": 15, "tunnelling_percent_of_conductivity": 17}, "ground_state": {"method": "r²SCAN+U", "program": "dft", "energy_above_hull_meV_per_atom": 2, "magnetic_order": "antiferromagnetic"}, "notes_on_the_results": {"notes": ["The conductivity would be 17% higher without four-phonon scattering, and 1% higher in the relaxation-time approximation.", "Our own correction for the longest sound waves, which phono3py's mesh samples poorly, gives 8% of the conductivity.", "The grains' walls are taken to scatter every phonon. The conductivity in grains includes 0.83 W/(m K) of tunnelling, which was calculated again with the walls' scattering added to the modes' widths. The values by axis within one grain include tunnelling.", "Tunnelling isn't calculated again for the mean values without four-phonon scattering and with one isotope of each element, but is held at 0.83 W/(m K).", "By the fitted force constants, the lowest optical mode at Γ is 71 cm⁻¹, moving the atoms mostly perpendicular to c, with 100% of its kinetic energy on F (53% on F2 and 47% on F1); and the lowest mode of the waves that double the cell, at the zone-boundary point q = (0, 0, 1), is 80 cm⁻¹, moving the atoms mostly perpendicular to c, with 58% of its kinetic energy on Co, 29% on F (18% on F1 and 11% on F2) and 13% on Mg. A mode can be low because its atoms are heavy, so these shares needn't show which atom is held most loosely.", "At 600 K its phonons are strongly damped. Heat then also shifts their frequencies, which is left out, and can change the value by a third or more.", "A separate calculation of its harmonic spectrum, by frozen waves, found no imaginary mode at its own wavevectors."]}, "run_times": {"this_property": ["Drawing of randomly displaced supercells: 2 s on 4 vCPUs (AMD EPYC).", "r²SCAN+U single point, 106 runs (spin-polarised): from 16 s (36 atoms, 12 k-points) to 1.7 min (60 atoms, 2×2×2 k-mesh) on 16 vCPUs, summing to 70 min.", "r²SCAN+U single point, 16 runs (36 atoms, spin-polarised): from 49 s to 76 s (both of those: 9 k-points) on 4 vCPUs (AMD EPYC), summing to 16 min.", "PBEsol+U single point, 5 runs (12 atoms, spin-polarised): from 8 s (32 k-points, light settings) to 24 s (256 k-points) on 4 vCPUs (AMD EPYC), summing to 66 s.", "PBEsol+U search for the lowest filling of the orbitals, 2 runs (12 atoms, 3×3×3 k-mesh, spin-polarised, light settings): 7 to 78 s each on 4 vCPUs (AMD EPYC).", "PBEsol+U relaxation (12 atoms, 4×4×4 k-mesh, spin-polarised, 5 steps): 21 s on 4 vCPUs (AMD EPYC).", "PBEsol+U single point with band energies (12 atoms, 256 k-points, bands at 95 k-points, spin-polarised): 14 s on 16 vCPUs (AMD EPYC).", "PBEsol+U single point with band energies (12 atoms, 256 k-points, bands at 26 k-points, spin-polarised): 27 s on 4 vCPUs (AMD EPYC).", "PBEsol+U DFPT permittivity and Born charges with their ground state (12 atoms, 4×4×4 k-mesh, further k-points of its own for the field's response, spin-polarised): 37 s on 16 vCPUs (AMD EPYC).", "phono3py and FourPhonon, phonon Boltzmann transport with three-phonon scattering and randomly sampled four-phonon processes, after a fit of force constants to given forces (12 atoms, 686 three-phonon q-points): 5.8 min on 16 vCPUs (AMD EPYC).", "Together these used 22 vCPU-hours."]}}